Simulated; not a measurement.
{"material": "amorphous TiO₂ on Ge₇Sn", "family": "amorphous insulators on silicon, germanium and other cubic channels", "design": {"channel": "Ge7Sn", "host": "Ti", "guest": null, "share": 0.3, "nitrogen": 0}, "what": "one periodic stack of amorphous TiO₂ and Ge₇Sn(001), with two interfaces", "formula": "Sn12Ti44Ge76O104", "method": "A stack is periodic, with two abrupt interfaces on Ge₇Sn(001), and has no native oxide, interlayer, hydrogen or fixed charge. The insulator has just enough extra anions to take the electrons of the faces' cut bonds. The channel is an unstrained, ordered cell of eight atoms, and not a random alloy. The insulator was melted and quenched between the faces by the learned potential PET-MAD, with every mass set to 25 u, under restraints that keep the channel whole, its back bonds free of anions, the anions apart and the film unpolarised. Then r²SCAN relaxed it for up to about eight steps at one k-point, with the channel's inner planes held, and lined up the two sides by the potentials at their atoms. The insulator's edges are medians over 6 cells of the glass alone, which PET-MAD quenched and r²SCAN relaxed. They are from PBE0 with 1/ε∞ of exact exchange, in one snapshot of PET-MAD's zero-point and 300 K vibrations. The channel's edges are HSE06's at r²SCAN's lattice, with the valence edge raised as spin–orbit coupling raises r²SCAN's. The code is our DFT code, but for the channel's lattice and spin–orbit shift and the glass's ε∞, which are VASP's.", "check_against_measurements": {"summary": "This method failed its check, against internal photoemission from one group on 12 channels and photoemission from seven groups on silicon. Between channels, a change in the insulator's conduction edge over the channel's valence edge was 0.68 eV off (root mean square), where 0.5 was allowed and predicting no change gives 0.70. A change of insulator was 0.69 eV off for electrons, against 0.64, and 0.87 for holes, against 0.92. Without silica, both were about twice as far off as predicting no change. Against internal photoemission, the conduction edges of insulators other than silica lay 0.5 eV too low on silicon, on average, and 0.5 eV too high on germanium. Barriers for holes were 0.7 eV too high on average, and Al₂O₃'s and HfO₂'s on silicon 0.9 to 2.3 eV too high. Nine of the alloy channels weren't compared, SiGe among them. The channel's gap, which the barrier for electrons subtracts, is unchecked, as are the density, the permittivity and the bonds.", "properties": {}}, "caveats": ["The potential feels no long-range field, and it sets where the ions near the interface end up, and so the interface's dipole. Melting eight pairs again in r²SCAN moved their mean barriers by up to 0.7 eV, and the standard errors leave that out.", "A stack has a gap if r²SCAN gives it over 0.3 eV at its one k-point. The others are averaged in, and the mean is unsound if they are the majority.", "By our own rule, a cell is partly crystallised if its cations' strongest Bragg peak is over half a perfect crystal's. Glassy ones have 0.15 to 0.4 of it, and some lie between.", "The hybrid's gaps of these glasses can miss those of real films by about 2 eV either way. Silica's is 9.9 eV against a measured 8.9 (Afanas'ev and Stesmans, 2000)."], "caution": "Some of these results are doubtful; see the notes after them.", "this_stack": {"electron_barrier_ev": 1.643, "hole_barrier_ev": 2.997, "r2scan_gap_at_one_k_point_ev": 0.697}, "mean_of_all_stacks": {"electron_barrier_ev": 1.301, "hole_barrier_ev": 3.34, "percent_with_a_gap": 90.0}, "partly_crystallised": false, "strongest_bragg_peak_of_the_cations": 0.273, "mean_atom_of_the_channel_faces": {"bonds_to_insulator_anions": 2.062, "bonds_to_insulator_cations": 0.062, "bonds_along_the_face": 0.0, "share_with_under_four_bonds": 0.0}, "largest_force_left_ev_angstrom": 0.076, "quench_ps": 14.1, "structure_from_learned_potential": {"lattice_angstrom": [[11.592, 0.0, 0.0], [0.0, 11.592, 0.0], [0.0, 0.0, 32.323]], "sites_fractional": [["Ge", 0.9914, 0.9682, 0.4565], ["Ge", 0.2738, 0.295, 0.4492], ["Ge", 0.0153, 0.5, 0.4642], ["Ge", 0.2041, 0.7217, 0.4618], ["Ge", 0.5486, 0.0209, 0.4434], ["Ge", 0.7299, 0.2484, 0.4462], ["Ge", 0.4953, 0.4808, 0.4459], ["Ge", 0.763, 0.7834, 0.4432], ["Ge", 0.1278, 0.3947, 0.407], ["Sn", 0.3633, 0.1171, 0.4108], ["Ge", 0.1183, 0.8624, 0.4076], ["Sn", 0.3725, 0.6411, 0.4107], ["Ge", 0.6135, 0.3673, 0.3983], ["Sn", 0.8962, 0.1324, 0.4097], ["Ge", 0.6402, 0.8872, 0.3959], ["Sn", 0.8744, 0.6096, 0.4111], ["Ge", 0.0136, 0.2635, 0.3607], ["Ge", 0.2414, 0.9893, 0.3606], ["Ge", 0.997, 0.7434, 0.3607], ["Ge", 0.2522, 0.5082, 0.3601], ["Ge", 0.4917, 0.2421, 0.3568], ["Ge", 0.7643, 0.0128, 0.357], ["Ge", 0.505, 0.7587, 0.3596], ["Ge", 0.7453, 0.4939, 0.3595], ["Ge", 0.125, 0.125, 0.3153], ["Ge", 0.375, 0.375, 0.3153], ["Ge", 0.125, 0.625, 0.3153], ["Ge", 0.375, 0.875, 0.3153], ["Ge", 0.625, 0.125, 0.3153], ["Ge", 0.875, 0.375, 0.3153], ["Ge", 0.625, 0.625, 0.3153], ["Ge", 0.875, 0.875, 0.3153], ["Ge", 0.0041, 0.9959, 0.2719], ["Ge", 0.2459, 0.2541, 0.2719], ["Ge", 0.0041, 0.4959, 0.2719], ["Ge", 0.2459, 0.7541, 0.2719], ["Ge", 0.5041, 0.9959, 0.2719], ["Ge", 0.7459, 0.2541, 0.2719], ["Ge", 0.5041, 0.4959, 0.2719], ["Ge", 0.7459, 0.7541, 0.2719], ["Ge", 0.125, 0.375, 0.2256], ["Sn", 0.375, 0.125, 0.2256], ["Ge", 0.125, 0.875, 0.2256], ["Sn", 0.375, 0.625, 0.2256], ["Ge", 0.625, 0.375, 0.2256], ["Sn", 0.875, 0.125, 0.2256], ["Ge", 0.625, 0.875, 0.2256], ["Sn", 0.875, 0.625, 0.2256], ["Ge", 0.0041, 0.2541, 0.1793], ["Ge", 0.2459, 0.9959, 0.1793], ["Ge", 0.0041, 0.7541, 0.1793], ["Ge", 0.2459, 0.4959, 0.1793], ["Ge", 0.5041, 0.2541, 0.1793], ["Ge", 0.7459, 0.9959, 0.1793], ["Ge", 0.5041, 0.7541, 0.1793], ["Ge", 0.7459, 0.4959, 0.1793], ["Ge", 0.125, 0.125, 0.136], ["Ge", 0.375, 0.375, 0.136], ["Ge", 0.125, 0.625, 0.136], ["Ge", 0.375, 0.875, 0.136], ["Ge", 0.625, 0.125, 0.136], ["Ge", 0.875, 0.375, 0.136], ["Ge", 0.625, 0.625, 0.136], ["Ge", 0.875, 0.875, 0.136], ["Ge", 0.9987, 0.0037, 0.0935], ["Ge", 0.2433, 0.2538, 0.0931], ["Ge", 0.002, 0.4984, 0.091], ["Ge", 0.2433, 0.7516, 0.0934], ["Ge", 0.5088, 0.994, 0.0914], ["Ge", 0.7402, 0.2564, 0.0916], ["Ge", 0.4974, 0.5019, 0.0918], ["Ge", 0.7477, 0.7481, 0.0916], ["Ge", 0.1215, 0.3723, 0.0471], ["Sn", 0.3783, 0.1292, 0.048], ["Ge", 0.1126, 0.8701, 0.0522], ["Sn", 0.3657, 0.6266, 0.0433], ["Ge", 0.6112, 0.3737, 0.0468], ["Sn", 0.8664, 0.1261, 0.0451], ["Ge", 0.6245, 0.865, 0.0451], ["Sn", 0.8677, 0.6174, 0.0414], ["Ge", 0.9836, 0.271, 0.0001], ["Ge", 0.26, 0.9697, 0.0123], ["Ge", 0.9835, 0.7764, 0.0018], ["Ge", 0.2624, 0.4649, 0.0001], ["Ge", 0.4777, 0.2744, 0.9976], ["Ge", 0.7692, 0.9646, 0.001], ["Ge", 0.4909, 0.7601, 0.996], ["Ge", 0.7009, 0.5119, 0.9991], ["O", 0.2653, 0.7706, 0.6744], ["O", 0.4063, 0.4829, 0.7137], ["O", 0.2909, 0.3815, 0.6466], ["O", 0.5035, 0.7491, 0.9412], ["O", 0.2571, 0.8003, 0.5083], ["O", 0.146, 0.2415, 0.8899], ["O", 0.5247, 0.6129, 0.8124], ["O", 0.2186, 0.0122, 0.9613], ["O", 0.4988, 0.2678, 0.7765], ["O", 0.7709, 0.8259, 0.6576], ["O", 0.9115, 0.5906, 0.9406], ["Ti", 0.8185, 0.1764, 0.6209], ["Ti", 0.6319, 0.2213, 0.7612], ["O", 0.1467, 0.5547, 0.653], ["O", 0.8276, 0.0354, 0.534], ["Ti", 0.2139, 0.2945, 0.6834], ["O", 0.6801, 0.3512, 0.7332], ["Ti", 0.4751, 0.5671, 0.7547], ["O", 0.4715, 0.9102, 0.777], ["O", 0.4822, 0.0942, 0.6282], ["O", 0.4631, 0.5475, 0.8917], ["O", 0.3989, 0.5521, 0.62], ["O", 0.8094, 0.5655, 0.5239], ["Ti", 0.3422, 0.9357, 0.9282], ["O", 0.114, 0.9055, 0.5819], ["Ti", 0.8647, 0.4514, 0.9236], ["O", 0.6716, 0.1253, 0.8752], ["Ti", 0.8052, 0.7898, 0.7579], ["Ti", 0.6836, 0.7095, 0.682], ["O", 0.9362, 0.8788, 0.7666], ["O", 0.6035, 0.1177, 0.7133], ["O", 0.8013, 0.2375, 0.5677], ["Ti", 0.5737, 0.6093, 0.9244], ["Ti", 0.3342, 0.943, 0.4968], ["O", 0.004, 0.2119, 0.746], ["O", 0.8359, 0.44, 0.684], ["O", 0.744, 0.7487, 0.8063], ["O", 0.6627, 0.0572, 0.7835], ["O", 0.6175, 0.5819, 0.7273], ["O", 0.7626, 0.6199, 0.6379], ["Ti", 0.7543, 0.0857, 0.8294], ["Ti", 0.7503, 0.4468, 0.6286], ["O", 0.3082, 0.8969, 0.8331], ["O", 0.4475, 0.452, 0.5472], ["O", 0.8905, 0.3525, 0.9681], ["O", 0.9155, 0.1256, 0.822], ["O", 0.9847, 0.3411, 0.8285], ["O", 0.7398, 0.255, 0.8066], ["O", 0.3752, 0.8866, 0.9865], ["O", 0.6531, 0.1191, 0.4678], ["O", 0.5407, 0.7288, 0.6632], ["Ti", 0.3469, 0.8154, 0.7828], ["O", 0.7146, 0.0764, 0.6325], ["O", 0.6817, 0.7621, 0.4883], ["O", 0.3832, 0.4549, 0.7952], ["Ti", 0.1254, 0.7002, 0.6673], ["Ti", 0.4433, 0.4339, 0.6637], ["O", 0.815, 0.6634, 0.7259], ["O", 0.7125, 0.2881, 0.6421], ["Ti", 0.7581, 0.4861, 0.7338], ["Ti", 0.5357, 0.5242, 0.5845], ["O", 0.1627, 0.1643, 0.6569], ["O", 0.9647, 0.4164, 0.5057], ["Ti", 0.2637, 0.0465, 0.8352], ["O", 0.2525, 0.4629, 0.8635], ["Ti", 0.4411, 0.0982, 0.5751], ["Ti", 0.0451, 0.21, 0.798], ["O", 0.804, 0.4207, 0.8711], ["O", 0.0138, 0.0346, 0.898], ["O", 0.3721, 0.2345, 0.5679], ["Ti", 0.5675, 0.9619, 0.7377], ["Ti", 0.8338, 0.4148, 0.5422], ["O", 0.3308, 0.996, 0.5493], ["O", 0.2259, 0.2749, 0.4998], ["O", 0.0233, 0.4441, 0.9014], ["O", 0.5951, 0.5324, 0.4816], ["O", 0.7022, 0.0196, 0.9567], ["Ti", 0.5906, 0.1709, 0.6589], ["Ti", 0.723, 0.1455, 0.5296], ["Ti", 0.3707, 0.546, 0.8436], ["Ti", 0.4088, 0.8214, 0.6612], ["O", 0.2985, 0.6846, 0.825], ["O", 0.8779, 0.83, 0.5714], ["Ti", 0.197, 0.7726, 0.8606], ["O", 0.0839, 0.3766, 0.6953], ["O", 0.3695, 0.3704, 0.9786], ["Ti", 0.0309, 0.0846, 0.6581], ["Ti", 0.3362, 0.2927, 0.7838], ["O", 0.5852, 0.6111, 0.9888], ["Ti", 0.6689, 0.6295, 0.5166], ["O", 0.2869, 0.2647, 0.7321], ["O", 0.0736, 0.8554, 0.8431], ["O", 0.6796, 0.4474, 0.5727], ["O", 0.9208, 0.1996, 0.6702], ["Ti", 0.6007, 0.0928, 0.9237], ["O", 0.2218, 0.8769, 0.7584], ["Ti", 0.3224, 0.3552, 0.5372], ["O", 0.4852, 0.9358, 0.4829], ["Ti", 0.0735, 0.8698, 0.738], ["O", 0.9558, 0.0637, 0.6075], ["Ti", 0.829, 0.3807, 0.8183], ["O", 0.0779, 0.7318, 0.9632], ["O", 0.4678, 0.934, 0.6953], ["O", 0.1168, 0.0666, 0.8138], ["O", 0.6758, 0.8453, 0.7294], ["Ti", 0.6722, 0.6269, 0.8289], ["O", 0.5444, 0.2165, 0.9534], ["O", 0.8828, 0.4323, 0.5955], ["O", 0.3516, 0.1525, 0.813], ["O", 0.1167, 0.6527, 0.8813], ["O", 0.4832, 0.9941, 0.9146], ["O", 0.2748, 0.8116, 0.9077], ["O", 0.2153, 0.6846, 0.5895], ["O", 0.5876, 0.48, 0.6408], ["O", 0.7016, 0.484, 0.9443], ["Ti", 0.9453, 0.332, 0.7104], ["Ti", 0.855, 0.7493, 0.6204], ["Ti", 0.0725, 0.5978, 0.9306], ["O", 0.0695, 0.725, 0.7199], ["O", 0.0506, 0.9654, 0.6935], ["O", 0.752, 0.2946, 0.498], ["O", 0.2678, 0.022, 0.4577], ["O", 0.0379, 0.9688, 0.5081], ["O", 0.8241, 0.9504, 0.8469], ["O", 0.5796, 0.6596, 0.5619], ["O", 0.2163, 0.4368, 0.566], ["O", 0.5797, 0.1097, 0.5494], ["Ti", 0.1271, 0.1134, 0.9228], ["O", 0.4925, 0.2883, 0.6702], ["Ti", 0.9773, 0.9824, 0.8461], ["O", 0.8918, 0.4107, 0.758], ["O", 0.3686, 0.8615, 0.6095], ["Ti", 0.1217, 0.3732, 0.8636], ["O", 0.7419, 0.5095, 0.7981], ["O", 0.0703, 0.1859, 0.968], ["Ti", 0.2437, 0.5349, 0.6086], ["O", 0.8689, 0.8783, 0.4616], ["O", 0.2647, 0.0508, 0.8921], ["O", 0.8826, 0.8772, 0.9809], ["O", 0.1154, 0.6104, 0.4827], ["Ti", 0.9589, 0.957, 0.5586], ["O", 0.9973, 0.7452, 0.6387], ["O", 0.1824, 0.3011, 0.8076], ["O", 0.184, 0.515, 0.958], ["O", 0.4003, 0.698, 0.7478], ["O", 0.674, 0.651, 0.8843], ["Ti", 0.2438, 0.8331, 0.5736], ["O", 0.3907, 0.387, 0.4709]]}, "structure_after_r2scan": {"lattice_angstrom": [[11.592, 0.0, 0.0], [0.0, 11.592, 0.0], [0.0, 0.0, 32.323]], "sites_fractional": [["Ge", 0.9884, 0.9645, 0.4545], ["Ge", 0.2726, 0.2894, 0.4481], ["Ge", 0.0178, 0.4997, 0.4603], ["Ge", 0.206, 0.72, 0.4599], ["Ge", 0.5496, 0.0206, 0.4424], ["Ge", 0.7297, 0.2482, 0.4446], ["Ge", 0.4934, 0.4743, 0.445], ["Ge", 0.7628, 0.7833, 0.4418], ["Ge", 0.1309, 0.3917, 0.4059], ["Sn", 0.3651, 0.1156, 0.4105], ["Ge", 0.1181, 0.861, 0.4075], ["Sn", 0.3752, 0.6384, 0.4111], ["Ge", 0.6111, 0.3636, 0.3974], ["Sn", 0.8964, 0.1338, 0.4099], ["Ge", 0.6412, 0.8879, 0.395], ["Sn", 0.872, 0.6099, 0.4107], ["Ge", 0.0142, 0.2624, 0.3596], ["Ge", 0.2417, 0.989, 0.3603], ["Ge", 0.9969, 0.7427, 0.3602], ["Ge", 0.2531, 0.5082, 0.3593], ["Ge", 0.4892, 0.2386, 0.3562], ["Ge", 0.7652, 0.0137, 0.3563], ["Ge", 0.5053, 0.7589, 0.359], ["Ge", 0.7441, 0.4923, 0.359], ["Ge", 0.125, 0.125, 0.3153], ["Ge", 0.375, 0.375, 0.3153], ["Ge", 0.125, 0.625, 0.3153], ["Ge", 0.375, 0.875, 0.3153], ["Ge", 0.625, 0.125, 0.3153], ["Ge", 0.875, 0.375, 0.3153], ["Ge", 0.625, 0.625, 0.3153], ["Ge", 0.875, 0.875, 0.3153], ["Ge", 0.0041, 0.9959, 0.2719], ["Ge", 0.2459, 0.2541, 0.2719], ["Ge", 0.0041, 0.4959, 0.2719], ["Ge", 0.2459, 0.7541, 0.2719], ["Ge", 0.5041, 0.9959, 0.2719], ["Ge", 0.7459, 0.2541, 0.2719], ["Ge", 0.5041, 0.4959, 0.2719], ["Ge", 0.7459, 0.7541, 0.2719], ["Ge", 0.125, 0.375, 0.2256], ["Sn", 0.375, 0.125, 0.2256], ["Ge", 0.125, 0.875, 0.2256], ["Sn", 0.375, 0.625, 0.2256], ["Ge", 0.625, 0.375, 0.2256], ["Sn", 0.875, 0.125, 0.2256], ["Ge", 0.625, 0.875, 0.2256], ["Sn", 0.875, 0.625, 0.2256], ["Ge", 0.0041, 0.2541, 0.1793], ["Ge", 0.2459, 0.9959, 0.1793], ["Ge", 0.0041, 0.7541, 0.1793], ["Ge", 0.2459, 0.4959, 0.1793], ["Ge", 0.5041, 0.2541, 0.1793], ["Ge", 0.7459, 0.9959, 0.1793], ["Ge", 0.5041, 0.7541, 0.1793], ["Ge", 0.7459, 0.4959, 0.1793], ["Ge", 0.125, 0.125, 0.136], ["Ge", 0.375, 0.375, 0.136], ["Ge", 0.125, 0.625, 0.136], ["Ge", 0.375, 0.875, 0.136], ["Ge", 0.625, 0.125, 0.136], ["Ge", 0.875, 0.375, 0.136], ["Ge", 0.625, 0.625, 0.136], ["Ge", 0.875, 0.875, 0.136], ["Ge", 0.0, 0.0035, 0.0937], ["Ge", 0.2445, 0.2528, 0.0934], ["Ge", 0.0018, 0.4994, 0.0915], ["Ge", 0.2442, 0.7508, 0.0935], ["Ge", 0.5088, 0.9949, 0.0915], ["Ge", 0.7424, 0.2543, 0.0918], ["Ge", 0.4989, 0.5017, 0.0918], ["Ge", 0.748, 0.7476, 0.0915], ["Ge", 0.125, 0.3756, 0.0485], ["Sn", 0.3779, 0.1284, 0.0469], ["Ge", 0.1135, 0.8696, 0.0523], ["Sn", 0.3681, 0.6279, 0.0427], ["Ge", 0.6139, 0.3721, 0.0469], ["Sn", 0.871, 0.1272, 0.0443], ["Ge", 0.6262, 0.8667, 0.0452], ["Sn", 0.87, 0.6185, 0.0405], ["Ge", 0.9937, 0.2712, 0.0016], ["Ge", 0.2602, 0.9679, 0.0126], ["Ge", 0.9855, 0.7774, 0.0017], ["Ge", 0.2639, 0.4667, 0.001], ["Ge", 0.4791, 0.2754, 0.998], ["Ge", 0.7712, 0.9655, 0.0019], ["Ge", 0.4961, 0.7588, 0.9965], ["Ge", 0.7039, 0.5107, 0.0], ["O", 0.2765, 0.7687, 0.6738], ["O", 0.4138, 0.48, 0.7132], ["O", 0.2974, 0.3791, 0.6455], ["O", 0.514, 0.7505, 0.9416], ["O", 0.261, 0.7919, 0.5081], ["O", 0.1542, 0.2446, 0.8888], ["O", 0.5334, 0.6076, 0.8118], ["O", 0.2172, 0.0067, 0.9613], ["O", 0.4997, 0.2617, 0.7744], ["O", 0.7786, 0.8204, 0.6548], ["O", 0.918, 0.5869, 0.943], ["Ti", 0.8217, 0.1732, 0.619], ["Ti", 0.6355, 0.2202, 0.7603], ["O", 0.1549, 0.5499, 0.6526], ["O", 0.8283, 0.0339, 0.5325], ["Ti", 0.2191, 0.2922, 0.6822], ["O", 0.681, 0.3528, 0.7337], ["Ti", 0.4832, 0.5663, 0.7539], ["O", 0.4743, 0.913, 0.7749], ["O", 0.4864, 0.0908, 0.6266], ["O", 0.4702, 0.5497, 0.8921], ["O", 0.405, 0.5501, 0.6192], ["O", 0.8093, 0.5632, 0.5227], ["Ti", 0.3443, 0.9349, 0.9293], ["O", 0.119, 0.904, 0.5805], ["Ti", 0.8717, 0.4484, 0.9248], ["O", 0.6727, 0.1217, 0.875], ["Ti", 0.8086, 0.7872, 0.7563], ["Ti", 0.6905, 0.7059, 0.6797], ["O", 0.9432, 0.8701, 0.7622], ["O", 0.6116, 0.1159, 0.712], ["O", 0.8026, 0.2345, 0.566], ["Ti", 0.5817, 0.6104, 0.9247], ["Ti", 0.34, 0.9344, 0.4957], ["O", 0.0082, 0.2083, 0.7455], ["O", 0.8393, 0.4349, 0.6831], ["O", 0.7469, 0.7506, 0.8053], ["O", 0.6699, 0.0563, 0.7825], ["O", 0.6238, 0.581, 0.7261], ["O", 0.7672, 0.6151, 0.6356], ["Ti", 0.7574, 0.0862, 0.8293], ["Ti", 0.757, 0.4438, 0.6264], ["O", 0.3128, 0.8997, 0.8314], ["O", 0.4505, 0.4406, 0.5467], ["O", 0.8998, 0.3493, 0.9684], ["O", 0.9188, 0.1324, 0.8236], ["O", 0.9891, 0.3455, 0.8282], ["O", 0.7394, 0.2548, 0.8067], ["O", 0.3752, 0.883, 0.987], ["O", 0.6565, 0.1175, 0.4664], ["O", 0.5473, 0.7258, 0.6613], ["Ti", 0.3503, 0.8165, 0.7816], ["O", 0.7192, 0.0716, 0.6309], ["O", 0.6759, 0.7577, 0.4857], ["O", 0.3893, 0.4539, 0.795], ["Ti", 0.1369, 0.699, 0.66], ["Ti", 0.4499, 0.4312, 0.6631], ["O", 0.8193, 0.6605, 0.7243], ["O", 0.7173, 0.2834, 0.6411], ["Ti", 0.7674, 0.4837, 0.7328], ["Ti", 0.5397, 0.5157, 0.5827], ["O", 0.1714, 0.162, 0.6552], ["O", 0.965, 0.4164, 0.5021], ["Ti", 0.2673, 0.0489, 0.8363], ["O", 0.2589, 0.4666, 0.8629], ["Ti", 0.4423, 0.0925, 0.5738], ["Ti", 0.0482, 0.213, 0.7982], ["O", 0.806, 0.4127, 0.8726], ["O", 0.0152, 0.0462, 0.9009], ["O", 0.3694, 0.2267, 0.5668], ["Ti", 0.573, 0.9611, 0.7358], ["Ti", 0.8362, 0.4116, 0.5389], ["O", 0.333, 0.9899, 0.548], ["O", 0.2235, 0.2713, 0.4989], ["O", 0.027, 0.4473, 0.9002], ["O", 0.5958, 0.5209, 0.4811], ["O", 0.704, 0.0221, 0.9575], ["Ti", 0.5958, 0.167, 0.6573], ["Ti", 0.7235, 0.144, 0.5277], ["Ti", 0.3791, 0.5477, 0.8435], ["Ti", 0.4169, 0.8206, 0.6591], ["O", 0.3066, 0.6857, 0.8252], ["O", 0.8809, 0.8291, 0.5683], ["Ti", 0.2031, 0.7738, 0.8609], ["O", 0.0888, 0.3729, 0.6945], ["O", 0.3719, 0.3734, 0.9796], ["Ti", 0.0382, 0.0842, 0.6544], ["Ti", 0.3397, 0.295, 0.7831], ["O", 0.5882, 0.6089, 0.9889], ["Ti", 0.6683, 0.6248, 0.5136], ["O", 0.2898, 0.2632, 0.7314], ["O", 0.082, 0.866, 0.8467], ["O", 0.6834, 0.4393, 0.5715], ["O", 0.9268, 0.1956, 0.6682], ["Ti", 0.603, 0.0944, 0.9245], ["O", 0.222, 0.8709, 0.757], ["Ti", 0.3215, 0.3485, 0.5359], ["O", 0.4917, 0.9349, 0.4829], ["Ti", 0.078, 0.8638, 0.7325], ["O", 0.9613, 0.0649, 0.6042], ["Ti", 0.8311, 0.379, 0.8198], ["O", 0.0788, 0.7353, 0.9621], ["O", 0.475, 0.9339, 0.6932], ["O", 0.12, 0.0719, 0.8155], ["O", 0.6815, 0.8439, 0.727], ["Ti", 0.6801, 0.6271, 0.8289], ["O", 0.5463, 0.2197, 0.9532], ["O", 0.8867, 0.4281, 0.5931], ["O", 0.3524, 0.157, 0.8141], ["O", 0.1199, 0.6549, 0.8804], ["O", 0.4849, 0.9952, 0.9172], ["O", 0.2857, 0.8079, 0.9071], ["O", 0.2181, 0.6849, 0.5938], ["O", 0.5931, 0.476, 0.6393], ["O", 0.7084, 0.4842, 0.9452], ["Ti", 0.9505, 0.3256, 0.7094], ["Ti", 0.8587, 0.7443, 0.6162], ["Ti", 0.0766, 0.5998, 0.9305], ["O", 0.0752, 0.7229, 0.7124], ["O", 0.0562, 0.9622, 0.6882], ["O", 0.7525, 0.2942, 0.4967], ["O", 0.2703, 0.011, 0.4576], ["O", 0.0387, 0.9707, 0.506], ["O", 0.8324, 0.9529, 0.846], ["O", 0.5807, 0.6513, 0.5598], ["O", 0.218, 0.4343, 0.5648], ["O", 0.5802, 0.1097, 0.5481], ["Ti", 0.1351, 0.1192, 0.9238], ["O", 0.4986, 0.2851, 0.669], ["Ti", 0.9842, 0.9918, 0.8488], ["O", 0.8961, 0.4049, 0.7566], ["O", 0.3744, 0.8617, 0.6077], ["Ti", 0.1278, 0.3767, 0.8628], ["O", 0.7547, 0.5112, 0.7988], ["O", 0.0906, 0.1956, 0.9698], ["Ti", 0.251, 0.5285, 0.608], ["O", 0.8686, 0.8738, 0.463], ["O", 0.2689, 0.0514, 0.8932], ["O", 0.8826, 0.8769, 0.9812], ["O", 0.118, 0.6076, 0.4798], ["Ti", 0.9605, 0.9577, 0.5558], ["O", 0.001, 0.736, 0.6332], ["O", 0.1847, 0.3062, 0.8065], ["O", 0.1858, 0.5157, 0.9583], ["O", 0.408, 0.6973, 0.748], ["O", 0.6838, 0.6493, 0.8843], ["Ti", 0.247, 0.8315, 0.5724], ["O", 0.3878, 0.3828, 0.4706]]}, "definitions": "The barrier for holes is the channel's valence edge less the insulator's, and that for electrons is the insulator's conduction edge less the channel's. By our own rule, the glass's valence edge passes over one filled level for every 20 anions, which in oxides usually puts it 0.2 to 0.7 eV under the highest, and with nitrogen can put it further. Its conduction edge passes over up to as many empty levels that are spread over fewer than ten atoms.", "notes_on_the_results": {"caveats": ["The channel has next to no gap in this calculation, and any that the real one has would lower the barrier for electrons."]}, "run_times": ["r²SCAN and HSE06 on the channel's crystal in our DFT code (8 atoms): 55 s on 16 vCPUs (Intel Xeon).", "melt, quench and vibrations of the glass with PET-MAD, 6 runs (105 atoms): 1,273 to 3,228 s each on 4 vCPUs (AMD EPYC, Intel Xeon).", "r²SCAN relaxation of the glass in our DFT code, 6 runs (105 atoms): 143 to 1,404 s each on 16 vCPUs (AMD EPYC, Intel Xeon).", "levels of the glass in our DFT code, once with HSE06 and twice with dielectric-dependent PBE0, 6 runs (105 atoms): 282 to 732 s each on 16 vCPUs (AMD EPYC).", "melt and quench of the insulator on the channel with PET-MAD, 10 runs (236 atoms): 845 to 1,771 s each on 16 vCPUs (AMD EPYC, Intel Xeon).", "r²SCAN relaxation of the stack in our DFT code, 10 runs (236 atoms): 274 to 532 s each on 16 vCPUs (AMD EPYC, Intel Xeon)."]}